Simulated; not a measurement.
{"formula": "AgGaTe2", "space_group": "I-42d", "property": "the electronic and static permittivities, Born charges and optical vibrations at Γ", "method": {"name": "the dielectric response, starting from the crystal as relaxed in r²SCAN0", "program": "our DFT code", "as_run": ["Our DFT code calculated the response to a field and the vibrations at Γ by perturbation theory in r²SCAN0, for the relaxed crystal. The force constants come from a coarser k-mesh than usual, and are corrected by the change that r²SCAN shows between the two."], "in_general": "Perturbation theory gives the electronic permittivity and, except in most magnets, the Born charges. Where it can't take the ground state's functional, another stands in. Harmonic vibrations give the ions' part. Against measurements, r²SCAN's electronic permittivity was typically 5% off (HSE06's 2%), at worst 31% high or 66% low, and the top frequency 3%. Across 120 crystals, r²SCAN's static permittivity was typically 4% off below 20, and 21% above. Our DFT code gives the electrons' response and force constants. A repeat uses VASP. Our own scripts take slopes where runs give only forces or Berry phases, impose symmetry and sum rules, find the modes, and apply Gonze and Lee's formulas."}, "notes": ["Our DFT code calculated the response to a field and the vibrations at Γ by perturbation theory in r²SCAN0, for the relaxed crystal. The force constants come from a coarser k-mesh than usual, and are corrected by the change that r²SCAN shows between the two."], "caution": "Some of these results are doubtful; see the notes after them.", "values": {"electronic_permittivity": null, "static_permittivity": null, "refractive_index": null, "birefringence": null, "lowest_optical_vibration_at_Γ_in_cm⁻¹": null, "highest_vibration_at_Γ_without_the_longitudinal_shift_in_cm⁻¹": null, "highest_vibration_at_Γ_with_the_longitudinal_shift_in_cm⁻¹": null}, "structure": {"cell": {"a": 6.355, "c": 12.037}, "sites": [["Ag", "4a", 0, 0, 0], ["Ga", "4b", 0, 0, 0.5], ["Te", "8d", 0.2727, 0.25, 0.125]], "relaxed_in": "r²SCAN0", "starting_structure": "a measured one from the Crystallography Open Database"}, "notes_on_the_results": {"notes": ["This tool's values are printed only as calculated, and are too unsure to count as results. The response to a field didn't converge with the k-points of our usual mesh, and a run on a finer one gave no result.", "Electronic permittivity ε∞, with the ions held: 7.36 in the plane of a and b and 7.38 along c, with a mean of 7.37. Well below the gap and above the vibrations, the mean gives a refractive index of 2.714, and the birefringence is 0.002, with the higher index for a field along c.", "Born charges in e, as means over directions: Ag +1.13, Ga +2.64, Te −1.88 (principal values −2.55, −1.68 and −1.41).", "Static permittivity, with the ions free and the cell held: 9.42 in the plane of a and b and 9.75 along c, with a mean of 9.53. Of the 2.16 that the ions add to the mean, 0.55 comes from the vibration at 210 cm⁻¹ (kinetic energy 77% Ga and 23% Te), 0.47 from that at 203 cm⁻¹ (56% Ga and 44% Te) and 0.36 from that at 202 cm⁻¹ (59% Ga and 41% Te). The lowest vibration that adds 0.1 or more is at 113 cm⁻¹ (55% Ag, 32% Te and 14% Ga), and adds 0.26. The polar vibrations' mean frequency, weighted by what each adds and taken over inverse squares, is 162 cm⁻¹. That leaves out those under 113 cm⁻¹, which together add only 0.06.", "Optical vibrations at Γ, without the longitudinal shift, in cm⁻¹: 33* (×2), 56*, 58, 71* (×2), 113* (×2), 122, 130*, 131, 131, 133* (×2), 149, 202* (×2), 203*, 208, 210* (×2). Those marked * are infrared-active. The lowest one's kinetic energy is 56% Ag and 40% Te, and the highest one's 77% Ga and 23% Te. With the field that a long polar wave brings, the highest frequency in any direction is 227 cm⁻¹, and that vibration's kinetic energy is 71% Ga and 29% Te."], "on_the_method": {"caveats": ["This tool's values are printed only as calculated, and are too unsure to count as results."]}}, "run_times": {"this_calculation": ["Our DFT code, r²SCAN0 DFPT Γ-point phonons with their ground state (8 atoms, 3×3×3 k-mesh): 13 min on 16 vCPUs (Intel Xeon).", "Our DFT code, r²SCAN DFPT Γ-point phonons with their ground state (8 atoms, 3×3×3 k-mesh): 1.9 min on 4 vCPUs (AMD EPYC).", "Our DFT code, r²SCAN DFPT Γ-point phonons with their ground state (8 atoms, 5×5×5 k-mesh): 2.0 min on 16 vCPUs (AMD EPYC).", "Our DFT code, r²SCAN0 single point (8 atoms, 32 k-points): 35 s on 16 vCPUs (AMD EPYC).", "Our DFT code, r²SCAN0 DFPT permittivity and Born charges with their ground state (8 atoms, 32 k-points): 5.0 min on 16 vCPUs (AMD EPYC).", "Our DFT code, r²SCAN DFPT permittivity and Born charges with their ground state (8 atoms, 32 k-points): 84 s on 4 vCPUs (AMD EPYC).", "Our DFT code, r²SCAN DFPT permittivity and Born charges with their ground state, 2 runs (8 atoms): 4.5 min (5×5×5 k-mesh, 10×10×10 k-mesh for the field's response in a reduced basis) and 11 min (392 k-points, 896-point k-mesh for the field's response in a reduced basis) on 16 vCPUs (Intel Xeon).", "Our DFT code, r²SCAN0 DFPT permittivity and Born charges with their ground state, unfinished (8 atoms, 147 k-points): 10 h on 32 vCPUs (Intel Xeon).", "Together these used 330 vCPU-hours."]}}